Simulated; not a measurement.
{"formula": "NiPt", "space_group": "Pmma", "property": "phonon-limited electrical resistivity", "method": {"name": "Harmonic phonons and their coupling to each spin's electrons by linear response in PBEsol, without spin–orbit coupling, and then the Boltzmann equation with the spins held in the ground state's order, whose result our own script scales to the converged plasma energies", "program": "dft", "known_error": "It leaves out magnons and disorder of the spins, and in our tests it gave 0.24 to 0.79 times the measured resistivities of seven magnets that are ordered at 300 K, and Fe's current a polarisation of 21%, against 77% measured in a film (arXiv:2412.20531)."}, "notes": ["Ni and Pt are ordered here on sites with like surroundings, over which a real sample may mix them at random. The resistivity is the ordered model's. Scattering by disorder is left out, and can far outweigh the phonons', so the disordered alloy's may be many times higher.", "The mesh of phonons stands for a supercell 13 Å wide.", "The resistivity that is given without an axis is the inverse of the conductivity's mean over directions, any mean free path is a mean too, and each plasma energy a root mean square.", "Magnons and disorder of the spins are left out. They add to the resistivity and mix the two spins' currents, the more so the nearer the ordering temperature is, which isn't calculated here. Spin–orbit coupling, which mixes the spins, is left out too, and may matter with Pt.", "A magnet's phonons are interpolated plainly, with no correction from the mesh for the Fermi surface, which can put λ a fifth or more off.", "These numbers are for spins that are held in order, which can itself make directions differ. If the real crystal orders only below 300 K, or not at all, then at 300 K its current isn't polarised, and any disordered moments may scatter more than the phonons do.", "It's in PBEsol since we don't run r²SCAN's linear response on magnets.", "The remaining notes are on the crystal's structure and ground state.", "r²SCAN can give a metal moments that are too large, or that the real one lacks, and can choose the wrong order."], "caution": "Some of these results are doubtful; see the notes after them.", "values": {"resistivity_300K_microohm_cm": 7.1, "resistivity_by_axis_300K_microohm_cm": {"a": 7.8, "b": 5.9, "c": 7.8}, "current_weighted_mean_free_path_300K_nm": 18, "currents_spin_polarisation_towards_the_majority_percent": 65, "largest_size_of_that_polarisation_along_any_direction_percent": 73, "carriers_by_spin": {"majority": {"plasma_energy_eV": 4.6, "states_at_fermi_level_per_eV_per_atom": 0.3, "electron_phonon_coupling_lambda": 0.16, "transport_electron_phonon_coupling": 0.16}, "minority": {"plasma_energy_eV": 4.2, "states_at_fermi_level_per_eV_per_atom": 1.28, "electron_phonon_coupling_lambda": 0.55, "transport_electron_phonon_coupling": 0.64}}}, "structure": {"cell": {"a": 4.314, "b": 2.732, "c": 4.468}, "sites": [["Ni", "2e", 0.25, 0, 0.188], ["Pt", "2f", 0.25, 0.5, 0.6941]], "relaxed_in": "r²SCAN", "starting_structure": "a calculated one from the Alexandria database"}, "ground_state": {"method": "r²SCAN", "program": "dft", "energy_above_hull_meV_per_atom": 38, "magnetic_order": "ferromagnetic"}, "notes_on_the_results": {"notes": ["The values aren't for the structure given, but for the one to which it relaxes again in PBEsol, where its volume is 2.3% smaller. The moments within its atoms' spheres are 26% below the ground state's, and its net moment is 1.04 μB per formula unit, against the ground state's 1.36.", "The current is shared between the spins by Ziman's formula, as if only phonons scattered, and no collision flipped a spin. Its polarisation is then +65% in the mean over directions, and runs from +55% to +73% with the direction.", "Any mean free path isn't scaled to the converged plasma energies, and its convergence wasn't checked. With an eighth of the points on the mesh for the Fermi surface, the resistivity differs by up to 4%. For any spin that carries much of the current, the full mesh's density of states is within 3% of the converged one. The phonons' own mesh wasn't refined. The phonons were calculated directly at none of the wavevectors that would double the primitive cell, so an instability there could be missed.", "The remaining notes are on the crystal's structure and ground state.", "The crystal lies 38 meV per atom above another structure of this formula, one from the Materials Project in space group P4/mmm."]}, "run_times": {"this_property": ["PBEsol single point (4 atoms, 160 k-points, spin-polarised): 4 s on 4 vCPUs (Intel Xeon).", "PBEsol relaxation (4 atoms, 756 k-points, spin-polarised, 6 steps): 16 s on 4 vCPUs (Intel Xeon).", "PBEsol relaxation (4 atoms, 3,960 k-points, spin-polarised, 6 steps): 21 s on 16 vCPUs (Intel Xeon).", "PBEsol DFPT electron–phonon coupling with its ground state and Boltzmann resistivity (4 atoms, 1,215 k-points, 45-point q-mesh, 23,040-point fine k- and q-mesh, spin-polarised): 68 min on 60 vCPUs (Intel Xeon).", "Together these used 69 vCPU-hours."]}}